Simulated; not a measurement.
{"conductor": "W (bcc)", "space_group": "Im-3m (229)", "shape": "a free-standing wire along [111]", "atoms_in_the_bare_cut's_repeat": "W10", "nominal_diameter_nm_at_r²SCAN's_lattice": 0.86, "series": ["The wires of W (bcc) along [111]", "Conductors' bare wires of about 0.8 nm in diameter"], "about": "The ballistic conductance counts the channels that are open along the current, with the atoms at rest. It's the most that this perfect periodic structure could pass, with ideal contacts, and isn't a resistivity: a real line conducts far less once it's longer than a mean free path, and roughness can scatter its surface's states most.", "method": "Plane-wave PAW DFT in VASP, in r²SCAN, PBEsol, RPBE and PBEsol+SOC, at 450 eV, with the datasets W_sv, about 11 Å of vacuum and no dipole correction. The structure is r²SCAN's, and in PBEsol and RPBE it's scaled evenly to that method's own bulk volume, without being relaxed again. PBEsol+SOC adds spin–orbit coupling to PBEsol's converged potential, without further self-consistency. The self-consistent run, which gives the work function, has a Gaussian smearing of 0.06 eV, and k-points that span 60 Å or more. In its fixed potential we took the bands and their slopes at 86 k-points in r²SCAN, on a mesh that is 4 times as fine near the Fermi level. Our own script then continued each level linearly across its cell of that mesh, found the chemical potential at 300 K, and averaged the number of open channels over the electrons' energies. The bulk's values are calculated likewise, along the same direction. The nominal diameter and cross-section are those of a cylinder that holds the conductor's atoms at the bulk's mean volume for an atom. The excess energy is at 0 K, over as much of the bulk crystal as its atoms make. 1 fΩ m² is 10⁻¹⁵ Ω m², and one quantum is 77.5 µS.", "structure_found_by": "Of the round cuts of about this diameter through the crystal, we took the one that breaks the fewest bonds for its girth, by a count of bonds and not by DFT. It keeps r²SCAN's bulk lattice along its axis, in the shortest repeat. PBEsol relaxed all its atoms, both as cut and from a shaken start with no symmetry. The shaken one ended no lower, to within 5 meV, so r²SCAN then relaxed the other. Longer repeats and other packings weren't searched, so it needn't be the lowest form, and a real wire might reconstruct or break up. r²SCAN's relaxation has 0.1 eV of smearing, and k-points that span 40 Å or more. With those it also tried a start with parallel moments and one with mixed signs. No moment of 0.1 μB stayed that lowers the cell by 3 meV, so the final runs start with no spin. r²SCAN was also searched again with its final run's settings, from parallel and mixed moments, and the lowest settled state is taken if it's over 3 meV lower, in that method alone and with no further relaxation.", "tests": "Our sums gave free electrons' exact conductance within 1% in one, two and three dimensions, but they can miscount at a node or a small gap, usually upwards, unless the mesh there is very fine. Several metals' bulk conductances are within about 1% of those that a second code, our DFT code, gave by another method, and CoSi's and CuAl2's within 3%. A finer mesh moved most tested bulks' by at most about 1%. In six wires, of Cu, Ru, Mo, NiAl, CoSi and NbAs, a cutoff of 600 eV, 5 Å more vacuum or denser k-points in the self-consistent run moved r²SCAN's conductance by at most 1.3%, its excess energy by 0.2% and its work function by 0.09 eV (2%). Two other settings matter more. ", "lab_check": "The conductance hasn't been checked against measurements. The work functions missed our check, on 24 clean faces of ten elements, in films of 1.5 nm or more, against Derry, Kern and Worth's recommended values (as arXiv:1902.07811 quotes them). On average r²SCAN's were 0.28 eV (5.9%) off, PBEsol's 0.20 eV (4.2%) and RPBE's 0.41 eV (8.7%), mostly too low, where our mark was 5%. Their changes between faces were 38 to 43% off, against a mark of 35%, though about 89% had the right sign.", "results": {"r²SCAN": {"ballistic_conductance_along": {"[111]": {"in_quanta_of_2e2_over_h": 10.6, "per_area_of_the_cross_section_per_fOhm_m2": 1.41, "the_bulk's_per_fOhm_m2": 0.834, "over_the_bulk's": 1.69, "quanta_with_the_chemical_potential_shifted_by_eV": {"-0.2": 9.12, "-0.1": 9.17, "+0.1": 10.7, "+0.2": 11.6}, "conductivity_over_the_bulk's_if_all_states_had_one_lifetime": 0.897}}, "density_of_states_at_the_chemical_potential_per_eV_and_atom_of_the_conductor": 1.03, "the_bulk's_density_of_states": 0.37, "work_function_eV": 4.24, "excess_energy_eV_per_atom": 1.789, "excess_energy_per_nominal_surface_J_m2": 3.86}, "PBEsol": {"lengths_scaled_by": 0.9949, "ballistic_conductance_along": {"[111]": {"in_quanta_of_2e2_over_h": 11.0, "per_area_of_the_cross_section_per_fOhm_m2": 1.48, "the_bulk's_per_fOhm_m2": 0.953, "over_the_bulk's": 1.55, "quanta_with_the_chemical_potential_shifted_by_eV": {"-0.2": 9.39, "-0.1": 9.91, "+0.1": 12.8, "+0.2": 12.9}, "conductivity_over_the_bulk's_if_all_states_had_one_lifetime": 0.899}}, "density_of_states_at_the_chemical_potential_per_eV_and_atom_of_the_conductor": 1.02, "the_bulk's_density_of_states": 0.442, "work_function_eV": 4.34, "excess_energy_eV_per_atom": 1.804, "excess_energy_per_nominal_surface_J_m2": 3.93}, "RPBE": {"lengths_scaled_by": 1.008, "ballistic_conductance_along": {"[111]": {"in_quanta_of_2e2_over_h": 10.7, "per_area_of_the_cross_section_per_fOhm_m2": 1.41, "the_bulk's_per_fOhm_m2": 0.862, "over_the_bulk's": 1.63, "quanta_with_the_chemical_potential_shifted_by_eV": {"-0.2": 9.37, "-0.1": 9.34, "+0.1": 12.0, "+0.2": 12.3}, "conductivity_over_the_bulk's_if_all_states_had_one_lifetime": 0.906}}, "density_of_states_at_the_chemical_potential_per_eV_and_atom_of_the_conductor": 1.08, "the_bulk's_density_of_states": 0.428, "work_function_eV": 4.12, "excess_energy_eV_per_atom": 1.591, "excess_energy_per_nominal_surface_J_m2": 3.38}, "PBEsol+SOC": {"lengths_scaled_by": 0.9949, "ballistic_conductance_along": {"[111]": {"in_quanta_of_2e2_over_h": 10.6, "per_area_of_the_cross_section_per_fOhm_m2": 1.43, "the_bulk's_per_fOhm_m2": 0.869, "over_the_bulk's": 1.65, "quanta_with_the_chemical_potential_shifted_by_eV": {"-0.2": 9.14, "-0.1": 9.67, "+0.1": 11.3, "+0.2": 11.4}, "conductivity_over_the_bulk's_if_all_states_had_one_lifetime": 0.921}}, "density_of_states_at_the_chemical_potential_per_eV_and_atom_of_the_conductor": 1.03, "the_bulk's_density_of_states": 0.411}}, "agreement_on_the_conductance_per_area": {"[111]": {"range_across_methods_as_percent_of_their_mean": 5, "it_is": "above the bulk's in every method"}}, "inside_the_wire": {"about": "In r²SCAN. The shares of the conductance along [111] weigh each state by its projections on the atoms' spheres, which favour d orbitals.", "a_bond_joins_atoms_of_the_ideal_cut_within_A": 3.3, "percent_of_the_bulk's_bonds_lost": 31, "mean_change_in_a_bond's_length_percent": -2.7, "widest_distance_across_between_nuclei_A": 7.4, "percent_of_atoms_that_lost_a_bond": 80, "percent_of_the_conductance_on_those": 93}, "structure_in_r²SCAN": {"repeat_A": [[2.7477, 0.0, 0.0]], "currents'_directions": {"[111]": [1.0, 0.0, 0.0]}, "atoms_A": [["W", -0.019, 5.349, 7.016], ["W", 0.935, 4.051, 9.265], ["W", 1.832, 6.574, 9.222], ["W", 1.832, 2.826, 7.059], ["W", 0.921, 4.107, 4.923], ["W", 0.921, 7.783, 7.045], ["W", 1.725, 6.552, 4.933], ["W", -0.006, 5.293, 11.358], ["W", -0.006, 1.617, 9.236], ["W", 1.939, 2.848, 11.349]]}, "run_times": ["r²SCAN relaxation of a bulk crystal, in VASP, 2 runs (1 atoms): 13 to 32 s each on 16 vCPUs (AMD EPYC, Intel Xeon).", "r²SCAN bands of a bulk crystal, in VASP (1 atoms): 272 s on 16 vCPUs (AMD EPYC).", "PBEsol relaxation of a bulk crystal, in VASP, 2 runs (1 atoms): 5 to 12 s each on 16 vCPUs (AMD EPYC).", "PBEsol bands of a bulk crystal, in VASP (1 atoms): 67 s on 16 vCPUs (Intel Xeon).", "RPBE relaxation of a bulk crystal, in VASP, 2 runs (1 atoms): 11 to 16 s each on 16 vCPUs (AMD EPYC, Intel Xeon).", "RPBE bands of a bulk crystal, in VASP (1 atoms): 48 s on 16 vCPUs (Intel Xeon).", "PBEsol bands with spin–orbit coupling of a bulk crystal, in VASP (1 atoms): 193 s on 16 vCPUs (Intel Xeon).", "PBEsol relaxation of a wire, in VASP, 2 runs (10 atoms): 164 to 227 s each on 16 vCPUs (AMD EPYC, Intel Xeon).", "r²SCAN relaxation of a wire, in VASP (10 atoms): 247 s on 16 vCPUs (AMD EPYC).", "r²SCAN single point of a wire, in VASP, 4 runs (10 atoms): 334 to 2,953 s each on 16 vCPUs (AMD EPYC, Intel Xeon).", "r²SCAN bands of a wire, in VASP (10 atoms): 1,311 s on 16 vCPUs (Intel Xeon).", "r²SCAN single point of a bulk crystal, in VASP (1 atoms): 38 s on 16 vCPUs (Intel Xeon).", "PBEsol bands of a wire, in VASP (10 atoms): 535 s on 16 vCPUs (AMD EPYC).", "PBEsol single point of a bulk crystal, in VASP (1 atoms): 21 s on 16 vCPUs (Intel Xeon).", "RPBE bands of a wire, in VASP (10 atoms): 680 s on 16 vCPUs (Intel Xeon).", "RPBE single point of a bulk crystal, in VASP (1 atoms): 18 s on 16 vCPUs (Intel Xeon).", "PBEsol bands with spin–orbit coupling of a wire, in VASP (10 atoms): 2,348 s on 16 vCPUs (Intel Xeon)."]}